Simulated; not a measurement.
{"formula": "Zn2VO(PO4)2", "space_group": "I4cm", "property": "electric field gradients and quadrupole couplings", "method": {"name": "r²SCAN+U (U = 1 eV on V)", "program": "dft", "known_error": "In our tests on 74 crystals, none a known magnet or with a U, 83 quadrupole couplings lay typically 10% from the measured ones, but small ones can be far off, and in four salts with nearly degenerate d orbitals Fe's Mössbauer splittings were mostly 1.6 to 3 times too large."}, "notes": ["The gradients are for atoms at rest. Vzz is the tensor's principal value of largest size. A coupling is the size of eQVzz/h, for the isotope's tabulated quadrupole moment Q (Stone, IAEA, INDC(NDS)-0833, 2021). A site's number counts its element's sites in the structure's order.", "The gradients are those of the magnetic state, whose order, uneven filling of the orbitals or slight distortion can give a site a gradient or an asymmetry that the structure's symmetry forbids. Where it makes a site's atoms differ, the largest is given. An NQR line leaves out the hyperfine field of that order, which would split it.", "The remaining notes are on the crystal's structure and ground state.", "r²SCAN+U can choose the wrong magnetic order, or give one to a crystal that really has none.", "A U can give moments to a compound with one d electron that really has none, as it does the metal SrVO₃, and VO₂, whose ions really pair."], "caution": "Some of these results are doubtful; see the notes after them.", "structure": {"cell": {"a": 8.912, "c": 9.067}, "sites": [["Zn", "8c", 0.1182, 0.6182, 0], ["V", "4a", 0, 0, 0.1638], ["P", "8c", 0.1937, 0.6937, 0.6446], ["O", "4a", 0, 0, 0.338], ["O", "8c", 0.105, 0.605, 0.5274], ["O", "8c", 0.1493, 0.6493, 0.7969], ["O", "16d", 0.1355, 0.1729, 0.6119]], "relaxed_in": "r²SCAN+U (U = 1 eV on V)", "starting_structure": "a measured one from the Crystallography Open Database"}, "values": {"sites": {"Zn": {"Vzz_1e21_V_per_m2": -2.13, "asymmetry": 0.4, "isotope": "67Zn", "quadrupole_coupling_size_MHz": 6.28, "highest_NQR_line_MHz": 1.83}, "V": {"Vzz_1e21_V_per_m2": 6.78, "asymmetry": 0.0, "Vzz_axis": "along c (towards a neighbouring O)", "isotope": "51V", "quadrupole_coupling_size_MHz": 8.53, "highest_NQR_line_MHz": 1.83}, "P": {"Vzz_1e21_V_per_m2": -2.19, "asymmetry": 0.51}, "O1": {"Vzz_1e21_V_per_m2": -0.89, "asymmetry": 0.0, "isotope": "17O", "quadrupole_coupling_size_MHz": 0.552, "highest_NQR_line_MHz": 0.166}, "O2": {"Vzz_1e21_V_per_m2": 8.78, "asymmetry": 0.76, "isotope": "17O", "quadrupole_coupling_size_MHz": 5.43, "highest_NQR_line_MHz": 1.5}, "O3": {"Vzz_1e21_V_per_m2": 11.0, "asymmetry": 0.07, "isotope": "17O", "quadrupole_coupling_size_MHz": 6.78, "highest_NQR_line_MHz": 2.03}, "O4": {"Vzz_1e21_V_per_m2": 8.41, "asymmetry": 0.94, "isotope": "17O", "quadrupole_coupling_size_MHz": 5.21, "highest_NQR_line_MHz": 1.39}}}, "ground_state": {"method": "r²SCAN+U", "program": "dft", "energy_above_hull_meV_per_atom": 5, "magnetic_order": "antiferromagnetic"}, "notes_on_the_results": {"notes": ["By Löwdin's projections, V's d orbitals hold 3.23 electrons, and dxy + dx²−y² − (dxz + dyz)/2 − dz² is +0.23, with z along the axis of Vzz. These counts move charge from anions to cations, so they compare only between sites with like neighbours, and to about 0.03 electron. A positive imbalance makes Vzz more positive, but uneven p orbitals, which aren't counted, often outweigh it.", "Where the asymmetry is near 1, Vzz's sign and axis say little.", "The remaining notes are on the crystal's structure and ground state.", "The electrons with a U may settle in several states, and this is the lowest that a search found in this cell."]}, "run_times": {"this_property": ["r²SCAN+U single point with electric field gradients (28 atoms, 5×5×5 k-mesh, spin-polarised): 32 s on 16 vCPUs (AMD EPYC).", "r²SCAN+U single point (28 atoms, 5×5×5 k-mesh, spin-polarised): 57 s on 16 vCPUs (AMD EPYC).", "Together these used 24 vCPU-minutes."]}}